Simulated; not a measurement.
{"formula": "CsNaRhCl6", "space_group": "P312", "property": "Bader charges", "method": {"name": "r²SCAN+rVV10, with Bader's analysis of the density", "program": "our DFT code", "known_error": "In our tests on over 100 crystals, our DFT code's and VASP's mean charges of an element differed by 0.01 e in the median, and by about 0.3 e at most, in perchlorates, where our DFT code's match a calculation with all the electrons."}, "notes": ["A Bader charge is not an oxidation state: in a salt it's usually smaller, and in an alloy it also counts how the atoms share the space.", "Our own script averages the atoms' charges, and gives any maximum of the density on a bond between two like atoms of a non-metal or metalloid to those atoms.", "The remaining notes are on the crystal's structure and ground state.", "Without a U, the gap in r²SCAN+rVV10 of a compound with moments on an open d shell can be several times too narrow.", "r²SCAN+rVV10 can choose the wrong magnetic order, or give one to a crystal that really has none."], "caution": "Some of these results are doubtful; see the notes after them.", "structure": {"cell": {"a": 6.677, "c": 7.472}, "sites": [["Cs", "1a", 0, 0, 0], ["Na", "1d", "1/3", "2/3", 0.5], ["Rh", "1f", "2/3", "1/3", 0.5], ["Cl", "6l", 0.3848, 0.0469, 0.6798]], "relaxed_in": "r²SCAN+rVV10", "starting_structure": "a calculated one from the Alexandria database"}, "values": {"mean_charges_e": null}, "ground_state": {"method": "r²SCAN+rVV10", "program": "our DFT code", "energy_above_hull_meV_per_atom": 104, "magnetic_order": "antiferromagnetic", "kind_of_order_is_decided_in_this_method": false}, "notes_on_the_results": {"notes": ["A run for this analysis departs from the ground state's: a moment differs by 1.19 μB. So one of the two isn't converged, or they are in different states. For that reason its figures, which follow, don't count as the crystal's values.", "Bader charges, in e, as each element's mean: Cs +0.90, Na +0.88, Rh +1.21 and Cl −0.50.", "The atoms' regions have mean volumes, in Å³, of: Cs 38.6, Na 9.0, Rh 12.6 and Cl 32.2. They leave out 12% of the cell, where the density is under 0.001 electrons per bohr³.", "The remaining notes are on the crystal's structure and ground state.", "The magnetic order is undecided, since the lowest states are too close to rank with confidence.", "The Rh ions lie on a symmetry axis and, by a rough count from the net moment, may have their d level partly filled. Uniform strains that split it led to no clearly lower state, but no run started from a Jahn–Teller distortion that alternates from ion to ion. So r²SCAN+rVV10 could have missed a gap that needs such a distortion, or an order of the orbitals or charges.", "The ground state leaves out spin–orbit coupling, which is strong on Rh, and can change or remove the moments, and with them the order and any gap."]}, "run_times": {"this_property": ["Our DFT code, r²SCAN+rVV10 single point with Bader charges (18 atoms, 256 k-points, spin-polarised): 9.1 min on 16 vCPUs (Intel Xeon)."]}}